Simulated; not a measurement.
{"formula": "Ta3O7F", "space_group": "Cmmm", "property": "electric field gradients and quadrupole couplings", "method": {"name": "r²SCAN", "program": "dft", "known_error": "In our tests on 74 crystals, 83 quadrupole couplings of various elements lay typically 10% from the measured ones, and within 25% four times in five, though small ones can be far off."}, "notes": ["The gradients are for atoms at rest. Vzz is the tensor's principal value of largest size. A coupling is the size of eQVzz/h, for the isotope's tabulated quadrupole moment Q (Stone, IAEA, INDC(NDS)-0833, 2021). A site's number counts its element's sites in the structure's order.", "Spin–orbit coupling is left out, which can move the gradients at and beside Ta. In our tests it moved some heavy elements' by next to nothing, and Bi's in Bi₂Se₃ by over half.", "The remaining notes are on the crystal's structure and ground state.", "The gap in r²SCAN is typically 20 to 30% too narrow, by our tests."], "caution": "Some of these results are doubtful; see the notes after them.", "structure": {"cell": {"a": 6.625, "b": 10.353, "c": 3.901}, "sites": [["Ta", "2a", 0, 0, 0], ["Ta", "4i", 0, 0.3162, 0], ["O", "2b", 0.5, 0, 0], ["O", "4j", 0, 0.2998, 0.5], ["O", "8p", 0.1898, 0.1415, 0], ["F", "2d", 0, 0, 0.5]], "relaxed_in": "r²SCAN", "starting_structure": "a calculated one from the Alexandria database"}, "values": {"sites": {"Ta1": {"Vzz_1e21_V_per_m2": 48.4, "asymmetry": 0.78, "isotope": "181Ta", "quadrupole_coupling_size_MHz": 3710, "highest_NQR_line_MHz": 743}, "Ta2": {"Vzz_1e21_V_per_m2": -29.3, "asymmetry": 0.63, "isotope": "181Ta", "quadrupole_coupling_size_MHz": 2243, "highest_NQR_line_MHz": 460}, "O1": {"Vzz_1e21_V_per_m2": 5.28, "asymmetry": 0.84, "Vzz_axis": "along b (towards a neighbouring Ta)", "isotope": "17O", "quadrupole_coupling_size_MHz": 3.27, "highest_NQR_line_MHz": 0.887}, "O2": {"Vzz_1e21_V_per_m2": -2.06, "asymmetry": 0.65, "Vzz_axis": "along b", "isotope": "17O", "quadrupole_coupling_size_MHz": 1.27, "highest_NQR_line_MHz": 0.357}, "O3": {"Vzz_1e21_V_per_m2": 2.68, "asymmetry": 0.18, "Vzz_axis": "at 67° to its shortest bond (to Ta)", "isotope": "17O", "quadrupole_coupling_size_MHz": 1.66, "highest_NQR_line_MHz": 0.495}, "F": {"Vzz_1e21_V_per_m2": 11.1, "asymmetry": 0.15}}}, "ground_state": {"method": "r²SCAN", "program": "dft", "energy_above_hull_meV_per_atom": 62, "magnetic_order": "none"}, "notes_on_the_results": {"notes": ["By Löwdin's projections, O1's p orbital along the axis of Vzz holds 1.54 electrons, and the two across it 1.68 each on average; O2's p orbital along the axis of Vzz holds 1.69 electrons, and the two across it 1.63 each on average; O3's p orbital along the axis of Vzz holds 1.61 electrons, and the two across it 1.67 each on average. These counts move charge from anions to cations, so they compare only between sites with like neighbours, and to about 0.03 electron. In our tests an imbalance of under 0.2 electron followed the gradient poorly.", "Where the asymmetry is near 1, Vzz's sign and axis say little.", "The remaining notes are on the crystal's structure and ground state.", "The crystal lies 62 meV per atom above another structure of this formula, one from the Materials Project in space group Cmmm too but with its atoms arranged differently."]}, "run_times": {"this_property": ["r²SCAN single point with electric field gradients (11 atoms, 288 k-points): 11 s on 4 vCPUs (AMD EPYC).", "r²SCAN single point (11 atoms, 288 k-points): 14 s on 4 vCPUs (AMD EPYC).", "Together these used 1.7 vCPU-minutes."]}}